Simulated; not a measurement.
{"formula": "Sr3EuIrO6", "space_group": "R-3c", "property": "Mössbauer parameters", "of": {"nucleus": "151Eu"}, "method": {"name": "r²SCAN", "program": "dft", "known_error": "In our tests its isomer shifts missed 26 measured ones by 1.3 mm/s on average, of a range of 14."}, "notes": ["The parameters are for atoms at rest. Velocities are for the γ ray of 21.54 keV. The coupling is eQVzz, for the ground level's tabulated quadrupole moment Q of +903 mb (Stone, IAEA, INDC(NDS)-0833, 2021).", "The isomer shift is against EuF₃, from the density at the nucleus by a straight line that is fitted to the measured shifts of 26 sites. It spreads the shifts of Eu(II) about half as widely again as they are measured. For Eu(III) it has held only in oxides and a fluoride. Beside Cl and Br, r²SCAN left that ion partly divalent, and its shift 4 mm/s too low. We haven't compared this nucleus's calculated couplings with measured ones.", "Spin–orbit coupling is left out, which can move the gradients at and beside Eu and Ir. In our tests it moved some heavy elements' by next to nothing, and Bi's in Bi₂Se₃ by over half.", "The gradients are those of the magnetic state, whose order, uneven filling of the orbitals or slight distortion can give a site a gradient or an asymmetry that the structure's symmetry forbids.", "The remaining notes are on the crystal's structure and ground state.", "r²SCAN puts Eu's filled 4f levels too high, which narrows the gap of a compound of divalent Eu or closes it, and its volume can be 5% too small. It also binds trivalent Eu too weakly, by about 0.6 eV for each Eu atom beyond its usual error, in our test against measurement.", "The ground state's two gaps alone don't show whether spin–orbit coupling has inverted the bands.", "Beside the open 4f shell of trivalent Ce, Eu or Yb, the gap in r²SCAN usually opens at the 4f levels, and was 4 to 8 times too narrow in our tests on five oxides.", "r²SCAN can choose the wrong magnetic order, or give one to a crystal that really has none."], "caution": "The crystal's structure or ground state is in some doubt; see the notes after the results.", "structure": {"cell": {"a": 9.804, "c": 11.527}, "sites": [["Sr", "18e", 0.3684, 0, 0.25], ["Eu", "6a", 0, 0, 0.25], ["Ir", "6b", 0, 0, 0], ["O", "36f", 0.0246, 0.1825, 0.3925]], "relaxed_in": "r²SCAN", "starting_structure": "a guess, made by putting other elements into another crystal's structure, and relaxing or resizing it with learned potentials"}, "values": {"sites": {"Eu": {"isomer_shift_mm_per_s": -0.7, "quadrupole_coupling_mm_per_s": null}}}, "ground_state": {"method": "r²SCAN", "program": "dft", "energy_above_hull_meV_per_atom": 0, "magnetic_order": "antiferromagnetic"}, "notes_on_the_results": {"notes": ["At Eu the calculation gives a quadrupole coupling eQVzz of −26.09 mm/s, from Vzz = −20.8 along c and η = 0, with Vzz in 10²¹ V/m².", "No quadrupole coupling is given as a value, since the f shell isn't half full, and this calculation can't be relied on for which of its orbitals are filled.", "No hyperfine field is given, since in our tests at Eu and Gd its contact part was 3 to 8 times the whole measured field.", "The remaining notes are on the crystal's structure and ground state.", "Its Eu has a moment of about 6 μB, which marks it as trivalent, or nearly so. The real trivalent ion has no moment in its ground state, since its orbital moment, which is left out here, cancels its spin. r²SCAN also puts its one empty majority-spin 4f level at or just above the Fermi level, which closes any real gap or makes it far too narrow."]}, "run_times": {"this_property": ["r²SCAN single point with electric field gradients (22 atoms, 128 k-points, spin-polarised): 65 s on 16 vCPUs (Intel Xeon)."]}}